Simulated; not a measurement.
{"formula": "NaPrCu2F8", "space_group": "I422", "property": "effective masses", "method": {"name": "r²SCAN without spin–orbit coupling or phonons, as the bare bands' conductivity masses, averaged over each edge's carriers at 300 K", "program": "Our DFT code and BoltzTraP2 26.3.1"}, "notes": ["A carrier's mass is the harmonic mean over directions.", "The distance to the next band is the least at one k-point, among the states within 0.1 eV of the edge.", "Real 4f levels, which are left out, can lie within the gap, and then take the place of a band edge.", "The moments are held in their order, which a real crystal may have lost at 300 K. Another order, even of nearly the same energy, can halve or double a heavy mass.", "Values are capped at 50 mₑ. A heavier mass is only rough, and the interpolation's noise can make it far too light.", "The remaining notes are on the crystal's structure and ground state.", "Pr is calculated as trivalent, with its 4f electrons held in the core, so their moment and levels are left out. Its PAW file is pslibrary's, regenerated with an added f projector that was set by agreement with VASP.", "Pr's filled 4f level can really lie above the anions' bands, and narrow the gap greatly.", "r²SCAN can choose the wrong magnetic order, or give one to a crystal that really has none."], "caution": "Some of these results are doubtful; see the notes after them.", "structure": {"cell": {"a": 5.475, "c": 10.474}, "sites": [["Na", "2a", 0, 0, 0], ["Pr", "2b", 0, 0, 0.5], ["Cu", "4d", 0, 0.5, 0.25], ["F", "16k", 0.1729, 0.3221, 0.6245]], "relaxed_in": "r²SCAN", "starting_structure": "a calculated one, made by putting other elements into a structure from the Materials Project or the Crystallography Open Database and relaxing it with the learned potential PET-OMat"}, "values": {"electron_mass_mₑ": "over 50", "electron_masses_by_direction_mₑ": {"in the ab plane": "over 50", "along c": "over 50"}, "electron_density_of_states_mass_mₑ": 30, "effective_density_of_conduction_states_at_300_K_per_cm3": 4.1e+21, "distance_to_the_next_conduction_band_of_its_spin_eV": 0.0, "hole_mass_mₑ": 42, "hole_masses_by_direction_mₑ": {"in the ab plane": 28, "along c": "over 50"}, "hole_density_of_states_mass_mₑ": 18, "effective_density_of_valence_states_at_300_K_per_cm3": 1.9e+21, "distance_to_the_next_valence_band_of_its_spin_eV": 0.0}, "ground_state": {"method": "r²SCAN", "program": "our DFT code", "energy_above_hull_meV_per_atom": 9, "magnetic_order_without_4f_moments": "antiferromagnetic"}, "notes_on_the_results": {"notes": ["Electrons: 66 mₑ in the ab plane and 180 along c, with a harmonic mean of 84. Their density-of-states mass, with all bands and valleys, is 30.0 mₑ. Two bands of one spin meet at the edge, to within 5 meV.", "Holes: 28.0 mₑ in the ab plane and 4700 along c, with a harmonic mean of 41.9. Their density-of-states mass, with all bands and valleys, is 17.7 mₑ. At the edge's own wavevector, the next band of its spin lies 0.10 eV lower. Among the states within 0.1 eV of the edge, that vertical distance falls to zero.", "The gap of these bands, 2.39 eV, is well under HSE06's, 5.57, but HSE06 can overstate the gaps of such compounds, so either may be the nearer.", "The magnetic cell is twice as large as the crystal's primitive cell. That folds the bands, so the next band can be the same one, brought from another wavevector.", "The remaining notes are on the crystal's structure and ground state.", "Without a U, the gap in r²SCAN of a compound with moments on an open d shell can be several times too narrow."], "on_the_method": {"known_error": "We have no test on magnets or on bands as narrow as its electrons' and holes', whose masses depend strongly on the functional, and whose real carriers often hop as small polarons."}}, "run_times": {"this_property": ["Our DFT code, r²SCAN single point with band energies, 5 runs (24 atoms, 128 k-points, spin-polarised): from 11 s (bands at 1 k-point) to 4.8 min (bands at 320 k-points) on 16 vCPUs, summing to 11 min.", "BoltzTraP2, band interpolation and Boltzmann transport (24 atoms, 20 bands, 30 irreducible k-points): 6 s on 4 vCPUs (AMD EPYC).", "Together these used 3.0 vCPU-hours."]}}